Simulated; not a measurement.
{"formula": "LaMgGa2Al2", "space_group": "P-3m1", "property": "relaxed structure and formation energy", "method": {"name": "r²SCAN", "program": "dft", "known_error": "On alloys and other crystals with few anions or none in our tests, it missed measured formation enthalpies by 0.05 eV per atom and volumes by 1.5% on average. Its competing phases and elements may have used any of our builds. Put on one zero, their energies agreed within 0.13 meV per atom in nine of ten, but about one magnetic run in fifty ended in another state."}, "notes": ["A learned potential took the relaxation's first steps, and DFT finished it. No distortion of lower symmetry was looked for, except any that an order of spins or orbitals brings, so the crystal may be unstable against one.", "The hull is built from a list of measured and predicted phases of these elements, in the same method. Most of those were relaxed by a learned potential and then loosely by DFT, which in a few left the potential's cell as it was.", "The states at the Fermi level are averaged over about 0.1 eV.", "Our list of phases has no other structure of this formula, so none was compared."], "structure": {"cell": {"a": 4.529, "c": 6.978}, "sites": [["La", "1a", 0, 0, 0], ["Mg", "1b", 0, 0, 0.5], ["Ga", "2d", "1/3", "2/3", 0.2856], ["Al", "2d", "1/3", "2/3", 0.6905]], "relaxed_in": "r²SCAN", "before_relaxation": {"source": "a calculated one from the Alexandria database", "space_group": "P-3m1", "cell": {"a": 4.557, "c": 6.963}, "sites": [["La", "1a", 0, 0, 0], ["Mg", "1b", 0, 0, 0.5], ["Ga", "2d", "1/3", "2/3", 0.281], ["Al", "2d", "1/3", "2/3", 0.6979]]}}, "values": {"formation_energy_eV_per_atom": -0.434, "energy_above_hull_meV_per_atom": 30, "cohesive_energy_eV_per_atom": 3.52, "band_gap_eV": 0.0, "states_at_fermi_level_per_eV_per_atom": 0.32, "unenhanced_sommerfeld_coefficient_mJ_per_K2_per_mol_of_atoms": 0.75, "density_g_per_cm3": 4.78, "volume_Å3_per_atom": 20.66, "magnetic_order": "none", "dimensions_of_bonding": 3, "is_polar": false, "nearest_neighbours_Å": {"Ga–Al": 2.62, "Mg–Al": 2.93, "La–Ga": 3.29}, "neighbours": {"La": "6 Ga at 3.29 Å, 6 Al at 3.39 Å and 2 Mg at 3.49 Å", "Mg": "6 Al at 2.93 Å, 6 Ga at 3.01 Å and 2 La at 3.49 Å", "Ga": "4 Al (3 at 2.62 and 1 at 2.83 Å), 3 Mg at 3.01 Å and 3 La at 3.29 Å", "Al": "4 Ga (3 at 2.62 and 1 at 2.83 Å), 3 Mg at 2.93 Å and 3 La at 3.39 Å"}, "shortest_distances_of_other_pairs_Å": {"Al–Al": 3.73, "Ga–Ga": 3.97}, "lowest_mixture_of_other_formulas": [{"formula": "LaGa2Al2", "space_group": "I4/mmm", "share_of_atoms": 0.556, "formation_energy_eV_per_atom": -0.551, "structure_is_from": "the Materials Project"}, {"formula": "Mg5Ga2", "space_group": "Ibam", "share_of_atoms": 0.194, "formation_energy_eV_per_atom": -0.142, "structure_is_from": "the Materials Project"}, {"formula": "LaMgGa2Al", "space_group": "I-4m2", "share_of_atoms": 0.139, "formation_energy_eV_per_atom": -0.552, "structure_is_from": "OQMD"}, {"formula": "LaAl3", "space_group": "P6_3/mmc", "share_of_atoms": 0.111, "formation_energy_eV_per_atom": -0.481, "structure_is_from": "the Materials Project"}], "energy_above_that_mixture_meV_per_atom": 30}, "notes_on_the_results": {"notes": ["The formation energy is relative to double hcp La, hcp Mg, α-Ga and fcc Al.", "No moments survive from a start with parallel spins."]}, "run_times": {"relaxation_and_ground_state": ["The learned potential PET-MAD, first guess at the structure, which DFT may not use (6 atoms): 11 s on 4 vCPUs (AMD EPYC).", "r²SCAN single point, 4 runs (6 atoms): from 6 s (288 k-points, light settings) to 13 s (847 k-points) on 4 vCPUs, summing to 39 s.", "r²SCAN relaxation (6 atoms, 384 k-points, 4 steps): 13 s on 4 vCPUs (AMD EPYC).", "r²SCAN single point with band energies (6 atoms, 450 k-points, bands at 254 k-points): 18 s on 4 vCPUs (AMD EPYC).", "Together these used 5.4 vCPU-minutes."]}}